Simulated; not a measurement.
{"formula": "La2HBr3", "space_group": "C2/m", "property": "relaxed structure and formation energy", "method": {"name": "r²SCAN+rVV10", "program": "dft"}, "notes": ["The hull is built from a list of measured and predicted phases of these elements, in the same method. Most of those were relaxed by a learned potential and then loosely by DFT, which in a few left the potential's cell as it was.", "A label such as La1 counts that element's sites, in the structure's order.", "The formation energy is relative to double hcp La, H₂ molecules and solid Br₂.", "Our list of phases has no other structure of this formula, so none was compared.", "Its gap is called direct or indirect in the zone of the magnetic cell, which is twice as large as the crystal's primitive cell and folds its bands.", "r²SCAN+rVV10 can choose the wrong magnetic order, or give one to a crystal that really has none."], "caution": "Some of these results are doubtful; see the notes after them.", "values": {"formation_energy_eV_per_atom": -1.715, "energy_above_hull_meV_per_atom": 53, "cohesive_energy_eV_per_atom": 4.25, "band_gap_eV": 0.24, "gap_is_direct": false, "least_direct_gap_eV": 0.42, "density_g_per_cm3": 5.05, "volume_Å3_per_atom": 28.42, "magnetic_order": "antiferromagnetic", "kind_of_order_is_decided_in_this_method": true, "net_moment_μB_per_formula_unit": 0.0, "dimensions_of_bonding": 3, "is_polar": false, "nearest_neighbours_Å": {"La–H": 2.42, "La–Br": 3.02}, "neighbours": {"La1": "2 H at 2.42 and 2.47 Å (77° apart) and 5 Br (4 at 3.04 and 1 at 3.30 Å)", "La2": "2 H at 2.52 Å (109° apart) and 5 Br (1 at 3.02, 3 at 3.06 and 1 at 3.14 Å)", "H": "4 La (1 at 2.42, 1 at 2.47 and 2 at 2.52 Å)", "Br1": "3 La (2 at 3.06 and 1 at 3.14 Å)", "Br2": "4 La (2 at 3.04, 1 at 3.06 and 1 at 3.30 Å)", "Br3": "3 La (1 at 3.02 and 2 at 3.04 Å)"}, "shortest_distances_of_other_pairs_Å": {"La–La": 3.84}, "lowest_mixture_of_other_formulas": [{"formula": "LaHBr", "space_group": "R-3m", "share_of_atoms": 0.5, "formation_energy_eV_per_atom": -1.459, "structure_is_from": "OQMD"}, {"formula": "La2Br5", "space_group": "P2_1/m", "share_of_atoms": 0.389, "formation_energy_eV_per_atom": -2.213, "structure_is_from": "the Materials Project"}, {"formula": "LaBr", "space_group": "P6_3/mmc", "share_of_atoms": 0.111, "formation_energy_eV_per_atom": -1.605, "structure_is_by_analogy": true}], "energy_above_that_mixture_meV_per_atom": 53}, "structure": {"cell": {"a": 16.972, "b": 4.109, "c": 11.086, "beta": 118.08}, "sites": [["La", "4i", 0.1005, 0, 0.4652], ["La", "4i", 0.3623, 0, 0.2084], ["H", "4i", 0.0643, 0, 0.6519], ["Br", "4i", 0.1563, 0, 0.0075], ["Br", "4i", 0.2575, 0, 0.3701], ["Br", "4i", 0.4515, 0, 0.762]], "relaxed_in": "r²SCAN+rVV10", "before_relaxation": {"source": "a calculated one from the Alexandria database", "space_group": "C2/m", "cell": {"a": 17.294, "b": 4.159, "c": 11.369, "beta": 118.86}, "sites": [["La", "4i", 0.0946, 0, 0.4643], ["La", "4i", 0.3616, 0, 0.207], ["H", "4i", 0.0711, 0, 0.6571], ["Br", "4i", 0.1579, 0, 0.0048], ["Br", "4i", 0.2649, 0, 0.3741], ["Br", "4i", 0.4529, 0, 0.7556]]}}, "notes_on_the_results": {"notes": ["DFT reaches this structure both by itself and after a learned potential has taken the relaxation's first steps. No distortion of lower symmetry was looked for, except any that an order of spins or orbitals brings, so the crystal may be unstable against one.", "Through its 2 H and 5 Br, La1 shares edges with 9 La, and a corner with 1 La. Through its 2 H and 5 Br, La2 shares edges with 8 La, and a corner with 1 La.", "Against the structure on which the magnetic orders were first compared, the lowest one's relaxation strains the crystal by up to 1.2% and shifts atoms by up to 0.10 Å.", "In r²SCAN+rVV10, a gap as narrow as this crystal's is often half the real one, or less."], "on_the_method": {"known_error": "On compounds with a large volume per atom in our tests, it missed measured formation enthalpies by 0.06 eV per atom and volumes by 1.7% on average. Its competing phases and elements may have used any of our builds. Put on one zero, their energies agreed within 0.13 meV per atom in nine of ten, but about one magnetic run in fifty ended in another state."}}, "run_times": {"relaxation_and_ground_state": ["The learned potential PET-MAD, first guess at the structure, which DFT may not use (12 atoms): 14 s on 4 vCPUs (Intel Xeon).", "r²SCAN+rVV10 single point, 2 runs (12 atoms, 36 k-points, spin-polarised): 29 to 44 s each on 4 vCPUs (Intel Xeon).", "r²SCAN+rVV10 single point, 16 runs: from 7 s (12 atoms, 96 k-points, light settings) to 63 s (24 atoms, 144 k-points, spin-polarised) on 16 vCPUs, summing to 8.3 min.", "r²SCAN+rVV10 relaxation, 3 runs (spin-polarised): from 14 s (12 atoms, 54 k-points, 5 steps) to 68 s (24 atoms, 60 k-points, 6 steps) on 16 vCPUs (Intel Xeon), summing to 1.8 min.", "r²SCAN+rVV10 single point with band energies, 3 runs (24 atoms, 144 k-points, spin-polarised): from 70 s (bands at 10 k-points) to 1.7 min (bands at 70 k-points) on 16 vCPUs (Intel Xeon), summing to 4.6 min.", "Together these used 4.0 vCPU-hours."]}}